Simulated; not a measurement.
{"formula": "LiTlFe2Cl8", "space_group": "C2/m", "property": "effective masses", "method": {"name": "r²SCAN+U+rVV10 without spin–orbit coupling or phonons, as the bare bands' conductivity masses, averaged over each edge's carriers at 300 K", "program": "The DFT code and BoltzTraP2 26.3.1"}, "notes": ["A carrier's mass is the harmonic mean over directions.", "The distance to the next band is the least at one k-point, among the states within 0.1 eV of the edge.", "The masses are averaged over magnetic domains.", "Spin–orbit coupling on its heavy atoms can change the masses markedly.", "The moments are held in their order, which a real crystal may have lost at 300 K. Another order, even of nearly the same energy, can halve or double a heavy mass.", "Values are capped at 50 mₑ. A heavier mass is only rough, and the interpolation's noise can make it far too light.", "These masses can depend strongly on the U, and with the same U two codes differed by a quarter in one of our tests. Real carriers in such a crystal may hop as small polarons, which are left out.", "The remaining notes are on the crystal's structure and ground state.", "In our tests on five chlorides and bromides, the gap in r²SCAN with a U was up to 1.5 eV too narrow.", "r²SCAN+U+rVV10 can choose the wrong magnetic order, or give one to a crystal that really has none."], "caution": "Some of these results are doubtful; see the notes after them.", "structure": {"cell": {"a": 10.067, "b": 7.147, "c": 8.968, "beta": 98.89}, "sites": [["Li", "2a", 0, 0, 0], ["Tl", "2c", 0, 0, 0.5], ["Fe", "4i", 0.3955, 0, 0.2143], ["Cl", "4i", 0.2476, 0, 0.0073], ["Cl", "4i", 0.3142, 0, 0.4286], ["Cl", "8j", -0.0264, 0.2494, 0.7886]], "relaxed_in": "r²SCAN+U+rVV10 (U = 2.5 eV on Fe)", "starting_structure": "a calculated one from the Alexandria database"}, "values": {"electron_mass_mₑ": 43, "electron_masses_by_direction_mₑ": {"at 5° from a": 33, "along b": 41, "at 5° from the normal to the ab plane": "over 50"}, "electron_density_of_states_mass_mₑ": 17, "effective_density_of_conduction_states_at_300_K_per_cm3": 1.8e+21, "distance_to_the_next_conduction_band_of_its_spin_eV": 0.0, "hole_mass_mₑ": 4.3, "hole_masses_by_direction_mₑ": {"at 14° from c": 2.4, "along b": 6.4, "at 14° from the normal to the bc plane": 7.9}, "hole_density_of_states_mass_mₑ": 5.3, "effective_density_of_valence_states_at_300_K_per_cm3": 3e+20, "distance_to_the_next_valence_band_of_its_spin_eV": 0.01}, "ground_state": {"method": "r²SCAN+U+rVV10", "program": "dft", "energy_above_hull_meV_per_atom": 29, "magnetic_order": "antiferromagnetic"}, "notes_on_the_results": {"notes": ["Electrons: 32.7 mₑ at 5° from a, 41.4 along b and 70 at 5° from the normal to the ab plane, with a harmonic mean of 43.4. Their density-of-states mass, with all bands and valleys, is 17.1 mₑ. At the edge's own wavevector, the next band of its spin lies 0.06 eV higher. Among the states within 0.1 eV of the edge, that vertical distance falls to zero.", "The magnetic cell is twice as large as the crystal's primitive cell. That folds the bands, so the next band can be the same one, brought from another wavevector."], "on_the_method": {"known_error": "We have no test on magnets or on bands as narrow as its electrons' and holes', whose masses depend strongly on the functional and the U, and whose real carriers often hop as small polarons."}}, "run_times": {"this_property": ["r²SCAN+U+rVV10 single point with band energies, 5 runs (24 atoms, 72 k-points, spin-polarised): from 58 s (bands at 52 k-points) to 4.1 min (bands at 320 k-points) on 16 vCPUs, summing to 11 min.", "BoltzTraP2, band interpolation and Boltzmann transport (24 atoms, 34 bands, 385 irreducible k-points): 8 s on 4 vCPUs (AMD EPYC).", "Together these used 2.8 vCPU-hours."]}}